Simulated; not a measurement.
{"formula": "SrThBr6", "space_group": "Pmma", "property": "Seebeck coefficient against doping and temperature", "of": {"carriers": "electrons"}, "method": {"name": "Boltzmann equation at a constant relaxation time, on r²SCAN's bands with spin–orbit coupling and without rVV10", "program": "The DFT code and BoltzTraP2 26.3.1", "known_error": "In our only tests with gaps over 1 eV in r²SCAN, on three oxides and TiCoSb, whose gaps reach 2.2 eV, it fell short of all 14 measured coefficients, typically by a third. Our checks add no k-points between the lines that a note describes, so a value can occasionally be off by several times what they show, above all where many bands cross near an edge, as in a supercell."}, "notes": ["Each mass is that of one parabolic band with as many electrons and the same conductivity or Seebeck coefficient.", "The values without an axis are for grains of all orientations side by side.", "While one sign of carrier conducts, the coefficient depends on how the relaxation time changes with energy, and not on its length. The second set of values has scattering in proportion to the density of states, which in doped crystals missed measurements by more, nearly always falling short, and sometimes had the wrong sign.", "Doping only moves the Fermi level in the static crystal's bands, which is crude at 10²¹ per cm³. Phonon drag and polarons are left out, and whether the crystal can be so doped or so heated isn't calculated.", "The remaining notes are on the crystal's structure and ground state.", "The gap of a halide in r²SCAN+rVV10 is typically 25 to 35% too narrow, by our tests.", "With spin–orbit coupling a gap in r²SCAN+rVV10 is usually too narrow, so it needn't be nearer the real one than the gap without."], "caution": "Some of these results are doubtful; see the notes after them.", "values": {"net_doping_per_cm3": [1e+18, 1e+19, 1e+20, 1e+21], "seebeck_coefficient_microvolt_per_K": {"300 K": [-722, -523, -325, -131], "600 K": [-770, -571, -373, -172], "900 K": [-804, -606, -407, -208]}, "seebeck_coefficient_with_scattering_by_density_of_states_microvolt_per_K": {"300 K": [-684, -486, -288, -100], "600 K": [-755, -556, -358, -162], "900 K": [-807, -608, -410, -216]}, "seebeck_coefficient_by_axis_microvolt_per_K": {"a": {"300 K": [-687, -488, -289, -82], "600 K": [-729, -531, -332, -125], "900 K": [-756, -558, -359, -155]}, "b": {"300 K": [-757, -559, -361, -162], "600 K": [-792, -593, -394, -192], "900 K": [-823, -625, -426, -227]}, "c": {"300 K": [-679, -481, -282, -84], "600 K": [-730, -531, -332, -127], "900 K": [-755, -557, -358, -153]}}, "conductivity_over_relaxation_time_1e18_per_ohm_m_s": {"300 K": [0.0016, 0.016, 0.15, 1.2], "600 K": [0.00084, 0.0084, 0.083, 0.72], "900 K": [0.00056, 0.0056, 0.056, 0.5]}, "conductivity_over_relaxation_time_by_axis_1e18_per_ohm_m_s": {"a": {"300 K": [0.0012, 0.012, 0.11, 0.76], "600 K": [0.00046, 0.0046, 0.045, 0.35], "900 K": [0.00025, 0.0025, 0.025, 0.2]}, "b": {"300 K": [0.0025, 0.025, 0.24, 2.2], "600 K": [0.0016, 0.016, 0.16, 1.5], "900 K": [0.0012, 0.012, 0.12, 1.1]}, "c": {"300 K": [0.0011, 0.011, 0.1, 0.66], "600 K": [0.00042, 0.0042, 0.041, 0.31], "900 K": [0.00023, 0.0023, 0.022, 0.18]}}, "fermi_level_above_the_conduction_band_bottom_eV": {"300 K": [-0.17, -0.11, -0.05, 0.02], "600 K": [-0.39, -0.27, -0.16, -0.03], "900 K": [-0.63, -0.45, -0.27, -0.08]}, "conductivity_mass_in_electron_masses": {"300 K": [18, 18, 18, 23], "600 K": [34, 34, 34, 39], "900 K": [50, 50, 51, 56]}, "seebeck_mass_in_electron_masses": {"300 K": [5.8, 5.8, 5.8, 5.1], "600 K": [4.3, 4.2, 4.2, 3.7], "900 K": [3.7, 3.7, 3.7, 3.4]}, "highest_power_factor_over_relaxation_time_1e10_W_per_m_K2_s": {"300 K": 2.5, "600 K": 2.2, "900 K": 2.2}, "doping_at_that_power_factor_per_cm3": {"300 K": 5e+20, "600 K": 7e+20, "900 K": 1e+21}, "seebeck_coefficient_at_that_power_factor_microvolt_per_K": {"300 K": -192, "600 K": -202, "900 K": -208}, "gap_of_these_bands_eV": 2.69}, "structure": {"cell": {"a": 9.215, "b": 4.387, "c": 11.785}, "sites": [["Sr", "2e", 0.25, 0, 0.2379], ["Th", "2f", 0.25, 0.5, 0.7657], ["Br", "2e", 0.25, 0, 0.592], ["Br", "2f", 0.25, 0.5, 0.0487], ["Br", "4i", 0.0672, 0, 0.8638], ["Br", "4j", 0.0491, 0.5, 0.3483]], "relaxed_in": "r²SCAN+rVV10", "starting_structure": "a calculated one from the Materials Project"}, "ground_state": {"method": "r²SCAN+rVV10", "program": "dft", "energy_above_hull_meV_per_atom": 32, "magnetic_order": "none"}, "notes_on_the_results": {"notes": ["The electrons are so heavy that they may hop rather than move in bands, which the calculation assumes.", "The bands have a gap of 2.69 eV, against a gap of 2.85 eV without spin–orbit coupling. r²SCAN puts empty f bands too low and filled ones too high, so these results would be unreliable if the narrow f bands of Th lay near a band edge, which this calculation doesn't tell.", "Within 0.3 eV of their bottom, the conduction bands have minima at the zone-boundary point k = (0, 0.5, 0) (one valley), at the zone-boundary point k = (0.5, 0.5, 0.5) (one valley, 0.04 eV higher), at the zone-boundary point k = (0.5, 0, 0.5) (one valley, 0.13 eV higher), at a point near k = (0, 0.31, 0.5) (2 valleys, 0.23 eV higher) and further off at other points. Here k is in the reciprocal axes of the conventional cell. Valleys with a barrier of under 15 meV between them count as one. Where two bands cross, the interpolation can make the crossing look like a valley.", "The sums count the calculated bands' states within 1.2 eV of the band edges, with BoltzTraP2's limit on the Fermi function's argument (fd._FD_XMAX) set to 60. For the second set, our script finds the mean squared velocity at each energy in bins of 0.005 meV, on up to eight randomly shifted k-meshes.", "BoltzTraP2 interpolated the bands from 207 k-points that symmetry leaves distinct, and misses further points near the edges by about 1 meV. The crystal's lattice planes lie up to 11.8 Å apart, so each k-point near a band edge was put on a line of 16 across the zone, at right angles to those planes. As a check, the sums were repeated with lines of half as many, and with a Fourier series that is smoother from one line to the next, each time with other random shifts. That changes the given tables of Seebeck coefficients and conductivities by 3% or less, with a coefficient's size taken as at least 86 μV/K and at most 500.", "The highest power factor is sought among the dopings of 10¹⁷ to 10²¹ per cm³ that give the coefficient the carriers' own sign, and leave the Fermi level within 0.5 eV of the gap. At 900 K it is still rising at one of those limits."]}, "run_times": {"this_property": ["r²SCAN single point, 2 runs (16 atoms): 13 s (24 k-points) and 20 s (84 k-points) on 4 vCPUs (AMD EPYC).", "r²SCAN single point with band energies (16 atoms, 24 k-points, bands at 55 k-points): 13 s on 16 vCPUs (AMD EPYC).", "r²SCAN single point with band energies (16 atoms, 24 k-points, bands at 14 k-points): 16 s on 4 vCPUs (AMD EPYC).", "r²SCAN+SOC single point with band energies, 2 runs (16 atoms, 24 k-points): 37 s (bands at 24 k-points) and 68 s (bands at 52 k-points) on 16 vCPUs (Intel Xeon).", "r²SCAN+SOC single point with band energies (16 atoms, 24 k-points, bands at 177 k-points): 7.2 min on 16 vCPUs (Intel Xeon).", "BoltzTraP2, band interpolation and Boltzmann transport, 3 runs (16 atoms, 26 bands): from 9 s (115 irreducible k-points) to 21 s (207 irreducible k-points) on 4 vCPUs (AMD EPYC), summing to 42 s.", "BoltzTraP2, band interpolation and search for valleys (16 atoms, 26 bands, 36 irreducible k-points): 2 s on 4 vCPUs (AMD EPYC).", "Together these used 2.5 vCPU-hours."]}}